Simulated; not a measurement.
{"formula": "SrCaIn4O8", "space_group": "R3m", "property": "phonon spectrum", "method": {"name": "harmonic phonons by finite displacements in r²SCAN", "program": "The DFT code for the forces and phonopy 4.13 for the interpolation, with our own scripts for the force constants and sums", "known_error": "In our tests of r²SCAN on insulators without moments, the highest optical frequency at Γ, without any longitudinal shift, was typically 1.3% from the measured one (91 crystals) and the entropy at 298 K 1.2% (62), with nine in ten within about 6 and 4%, but one soft polar mode was 30% too low."}, "notes": ["The force constants are from frozen waves at 4 distinct wavevectors, on a superlattice that is at least 13 Å across.", "The LO–TO splitting is from Born charges and ε∞ found by perturbation theory with r²SCAN.", "The optical frequencies at Γ are without the shift of the longitudinal modes.", "The sums over the modes are given whether or not the crystal survives to each temperature, and leave out anharmonicity and thermal expansion.", "An instability between the calculated wavevectors could be missed, as could a weak one to a uniform strain.", "The Debye temperature is that of a Debye spectrum with the same mean frequency, and can lie far from the usual one, which rests on the sound waves.", "The dispersion's lines are in the reciprocal axes of the conventional cell, and run from Γ up to the wave that doubles the primitive cell. A point with * is interpolated, which is least sure for the lowest branches, and can make a real mode imaginary. At ζ = 0 the longitudinal modes have their shift for that direction.", "Wavevectors q are in the reciprocal axes of the conventional cell.", "The remaining notes are on the crystal's structure and ground state.", "The gap of an oxide of Zn, Cd, In or tetravalent Sn in r²SCAN is often half the real one."], "structure": {"cell": {"a": 6.607, "c": 16.298}, "sites": [["Sr", "3a", 0, 0, 0], ["Ca", "3a", 0, 0, 0.3765], ["In", "3a", 0, 0, 0.7591], ["In", "9b", 0.1633, 0.8367, 0.2121], ["O", "3a", 0, 0, 0.1429], ["O", "3a", 0, 0, 0.6235], ["O", "9b", 0.1592, 0.8408, 0.4697], ["O", "9b", 0.1865, 0.8135, 0.9494]], "relaxed_in": "r²SCAN", "starting_structure": "a calculated one from the Alexandria database"}, "values": {"has_imaginary_modes": false, "highest_frequency_cm-1": 633, "optical_frequencies_at_gamma_cm-1": [85, 90, 90, 122, 122, 128, 139, 141, 141, 177, 177, 244, 265, 265, 273, 273, 277, 298, 298, 300, 317, 317, 319, 344, 344, 369, 395, 419, 419, 448, 448, 454, 487, 487, 504, 542, 542, 550, 630], "highest_longitudinal_frequency_at_gamma_cm-1": 633, "frequencies_at_zone_boundary_cm-1": {"q = (0, 0, 3/2)": [51, 51, 84, 93, 93, 116, 118, 118, 135, 135, 138, 171, 215, 215, 231, 231, 244, 268, 285, 285, 288, 310, 310, 320, 320, 350, 350, 387, 390, 416, 418, 418, 453, 453, 482, 482, 503, 540, 540, 540, 575, 632], "q = (1/2, 0, 1/2)": [53, 55, 79, 81, 88, 115, 122, 131, 141, 148, 163, 172, 183, 186, 212, 223, 247, 281, 285, 294, 295, 311, 317, 323, 328, 343, 348, 381, 402, 402, 429, 430, 441, 453, 472, 478, 504, 534, 541, 559, 589, 622], "q = (0, 1/2, 1)": [61, 61, 89, 91, 116, 118, 126, 130, 142, 149, 159, 169, 172, 201, 218, 223, 235, 276, 279, 288, 290, 319, 323, 323, 347, 353, 355, 381, 406, 412, 422, 425, 446, 457, 477, 478, 510, 526, 540, 559, 585, 615]}, "dispersion_cm-1": {"(ζ, 0, 0)": {"ζ = 0": [0, 0, 0, 85, 90, 90, 122, 123, 128, 139, 141, 142, 177, 177, 244, 265, 266, 273, 275, 277, 298, 300, 302, 317, 319, 339, 344, 369, 395, 405, 419, 420, 448, 450, 454, 487, 504, 539, 542, 550, 590, 630], "ζ = 3/4*": [47, 70, 89, 93, 99, 111, 117, 124, 129, 141, 147, 162, 198, 200, 224, 235, 243, 281, 284, 290, 296, 307, 307, 323, 330, 347, 354, 374, 396, 409, 424, 427, 447, 454, 477, 481, 506, 529, 540, 556, 581, 624], "ζ = 3/2": [61, 61, 89, 91, 116, 118, 126, 130, 142, 149, 159, 169, 172, 201, 218, 223, 235, 276, 279, 288, 290, 319, 323, 323, 347, 353, 355, 381, 406, 412, 422, 425, 446, 457, 477, 478, 510, 526, 540, 559, 585, 615]}, "(ζ, ζ, 0)": {"ζ = 0": [0, 0, 0, 85, 90, 90, 122, 123, 128, 139, 141, 142, 177, 177, 244, 265, 266, 273, 275, 277, 298, 300, 302, 317, 319, 339, 344, 369, 395, 405, 419, 420, 448, 450, 454, 487, 504, 539, 542, 550, 590, 630], "ζ = 1/3*": [57, 80, 87, 94, 99, 115, 117, 136, 140, 147, 159, 171, 185, 193, 204, 226, 240, 283, 286, 294, 301, 307, 315, 329, 331, 339, 365, 381, 406, 409, 421, 425, 449, 455, 471, 488, 508, 521, 535, 569, 587, 615], "ζ = 1/2": [61, 61, 89, 91, 116, 118, 126, 130, 142, 149, 159, 169, 172, 201, 218, 223, 235, 276, 279, 288, 290, 319, 323, 323, 347, 353, 355, 381, 406, 412, 422, 425, 446, 457, 477, 478, 510, 526, 540, 559, 585, 615]}, "(0, 0, ζ)": {"ζ = 0": [0, 0, 0, 85, 90, 90, 122, 122, 134, 141, 141, 143, 177, 177, 244, 265, 265, 273, 273, 277, 298, 298, 316, 317, 317, 344, 344, 359, 395, 403, 419, 419, 448, 448, 485, 487, 487, 542, 542, 543, 580, 633], "ζ = 3/4*": [32, 32, 85, 85, 97, 97, 124, 124, 128, 130, 130, 162, 192, 192, 240, 255, 255, 278, 278, 283, 297, 306, 306, 316, 316, 347, 347, 373, 392, 409, 419, 419, 450, 450, 485, 485, 494, 541, 541, 542, 578, 632], "ζ = 3/2": [51, 51, 84, 93, 93, 116, 118, 118, 135, 135, 138, 171, 215, 215, 231, 231, 244, 268, 285, 285, 288, 310, 310, 320, 320, 350, 350, 387, 390, 416, 418, 418, 453, 453, 482, 482, 503, 540, 540, 540, 575, 632]}}, "density_of_states": {"bin_width_cm-1": 40, "percent_of_modes": [1, 4, 10, 11, 6, 6, 4, 13, 9, 4, 9, 7, 5, 6, 3, 2]}, "mean_frequency_cm-1": 304, "mean_frequency_by_element_cm-1": {"Sr": 164, "Ca": 251, "In": 162, "O": 399}, "debye_temperature_of_the_mean_frequency_K": 583, "widest_gap_cm-1": 24, "branch_groups": [{"branches": 32, "range_cm-1": [0, 432], "kinetic_energy_percent": {"O": 46, "In": 36}}, {"branches": 5, "range_cm-1": [440, 512], "kinetic_energy_percent": {"O": 93}}, {"branches": 3, "range_cm-1": [521, 569], "kinetic_energy_percent": {"O": 95}}, {"branches": 1, "range_cm-1": [575, 590], "kinetic_energy_percent": {"O": 93}}, {"branches": 1, "range_cm-1": [614, 633], "kinetic_energy_percent": {"O": 97}}], "zero_point_energy_meV_per_atom": 56.6, "vibrational_free_energy_meV_per_atom": {"50 K": 56, "100 K": 54, "200 K": 43, "298 K": 24, "600 K": -72, "1000 K": -257}, "vibrational_entropy_J_per_K_mol_atoms": {"50 K": 1.8, "100 K": 6.0, "200 K": 14.9, "298 K": 22.4, "600 K": 38.0, "1000 K": 50.3}, "isochoric_heat_capacity_J_per_K_mol_atoms": {"50 K": 3.7, "100 K": 9.0, "200 K": 16.7, "298 K": 20.4, "600 K": 23.6, "1000 K": 24.4}, "isochoric_specific_heat_at_298_K_J_per_g_K": 0.399, "mean_on_site_force_constant_N_per_m": {"Sr": 192, "Ca": 172, "In": 240, "O": 164}, "rms_displacement_along_one_axis_at_298_K_Å": {"Sr": 0.088, "Ca": 0.086, "In": 0.078, "O": 0.089}, "rms_displacement_along_one_axis_at_0_K_Å": {"Sr": 0.04, "Ca": 0.046, "In": 0.035, "O": 0.057}, "rms_displacement_by_axis_at_298_K_Å": {"Sr": {"c": 0.088, "perpendicular to c": 0.088}, "Ca": {"c": 0.074, "perpendicular to c": 0.091}, "In": {"c": 0.084, "perpendicular to c": 0.075}, "O": {"c": 0.09, "perpendicular to c": 0.088}}}, "ground_state": {"method": "r²SCAN", "program": "dft", "energy_above_hull_meV_per_atom": 104, "magnetic_order": "none"}, "notes_on_the_results": {"notes": ["The zone's boundary is listed only where a wave doubles the cell. The softest mode there has 69% of its kinetic energy on In, 16% on O and 15% on Sr, and moves the atoms mostly perpendicular to c. O moves furthest."]}, "run_times": {"this_property": ["r²SCAN single point (14 atoms, 128 k-points): 39 s on 4 vCPUs (Intel Xeon).", "r²SCAN single point, 83 runs: from 7 s (14 atoms, 128 k-points) to 48 s (28 atoms, 64 k-points) on 16 vCPUs, summing to 30 min.", "r²SCAN DFPT permittivity and Born charges with their ground state (14 atoms, 5×5×5 k-mesh, further k-points of its own for the field's response): 53 s on 16 vCPUs (Intel Xeon).", "phonopy, phonon spectrum and thermal properties from given force constants (14 atoms): 5 s on 4 vCPUs (AMD EPYC).", "phonopy, phonon density of states from given force constants (14 atoms): 3 s on 4 vCPUs (AMD EPYC).", "phonopy, phonon dispersion from given force constants (14 atoms): 2 s on 4 vCPUs (AMD EPYC).", "Together these used 8.4 vCPU-hours."]}}